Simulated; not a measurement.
{"material": "Y3AlC3", "space_group": "Pmma (51)", "method": "Plane-wave PAW DFT in our DFT code, on a perfect, fully ordered crystal, which may really be disordered, or stable only at another pressure or temperature. The main method, r²SCAN, relaxed it at 0 K within its space group, and searched its primitive cell for a lower electronic or magnetic state. Its Fermi surface is in r²SCAN, PBEsol, LAK (the meta-GGA of Lebeda, Aschebrock and Kümmel), HSE06 and r²SCAN with spin–orbit coupling, all from that structure and any moments, with no further search. Spin–orbit coupling is left out unless it's named. The interpolated bands were cut into sheets at a row of energies, for a thermal mean at 295 K, and Chambers's formula was summed over the electrons' semiclassical orbits on them, without magnetic breakdown. Except in any section on phonons, the scattering isn't calculated. Every state is assumed to have either the same mean free path λ or the same relaxation time, whose size then cancels from the weak-field Hall coefficient.", "definitions": "The Hall tensor R is that of E = (R B) × J, and is negative for electrons. Its mean is a third of its trace. The Hall density is 1/|eR|, from that mean, and counts the carriers only for a single round pocket. ρλ is the resistivity times an equal path, and its mean is that of the mean conductivity. The Hall mobility is the size of the mean R over the mean resistivity, so in an anisotropic metal it mixes directions. It's left out where the anisotropy is extreme, or puts it above the mobility for every choice of axes. The ballistic conductance is per area of the named plane. x lies along a, y in the plane of a and b, and z at right angles to both.", "tests": "Our tests, as shares of a Hall tensor's largest component (or of 0.5e-10 m³/C, if that is more), for assumed scattering: in the main method, finer meshes and sheets moved about 4,000 metals' tensors at 0 K by a median 0.3%, about one in 100 by over 10%, and the worst by 56%. Our own sum over the triangles stands in for the orbits where the usual sheets failed, where ρλ differs over tenfold between directions, or where the tensors at 0 and 295 K lie very far apart. In PBEsol, VASP with BoltzTraP2 repeated 131 cells of up to 8 atoms within a median 2.5% for equal paths and 5% for equal times, though a tenth were over about 20% off, and the worst 73%. The finer settings moved the mean transverse magnetoresistance at 100 T nm by a median 0.3% of itself and up to 20%, where it's over 0.001%. HSE06's k-mesh is twice as coarse as the others', and neither it nor the phonons' meshes were tested.", "lab_check": "Our Hall coefficients missed their lab check, which was fixed beforehand for equal paths. In 15 nonmagnetic compounds at room temperature, two of them silicides and none an aluminide, the main method's differed from the measured ones by a median 59%, with one sign wrong, and 5 of 14 elements' signs were wrong too. For equal times the compounds' differed by 57%, with no sign wrong. With the phonons' own scattering they differed by 39%, with no sign wrong, in the 14 that gave a value. Most of the measurements are of films or were read off figures, and three doubtful ones were left out. Other studies of three of our worst misses, which we looked for only afterwards, differ from those used by up to tenfold and lie nearer to ours, so these figures may overstate our errors up to twofold.", "doubts": ["Dispersion may matter to its structure, and was left out, so any weakly bound layers or chains may lie too far apart.", "Some of these results are doubtful; see the notes after them."], "with_the_phonons'_scattering": "Its phonons weren't calculated, so its stability is unchecked too.", "Hall_coefficient_at_295_K_for_assumed_scattering_1e-10_m3_C": {"r²SCAN": {"equal_mean_free_paths": {"field along a": 4.83, "field along b": -0.551, "field along c": 0.2, "mean": 1.49}, "equal_relaxation_times": {"field along a": 0.504, "field along b": -4.93, "field along c": -0.07, "mean": -1.5}}, "PBEsol": {"equal_mean_free_paths": {"field along a": 4.98, "field along b": -4.38, "field along c": 2.12, "mean": 0.909}, "equal_relaxation_times": {"field along a": -0.242, "field along b": -7.3, "field along c": -0.037, "mean": -2.53}}, "LAK": {"equal_mean_free_paths": {"field along a": 4.15, "field along b": -0.331, "field along c": -0.453, "mean": 1.12}, "equal_relaxation_times": {"field along a": 0.785, "field along b": -4.39, "field along c": -0.028, "mean": -1.21}}, "HSE06": {"equal_mean_free_paths": {"field along a": 3.68, "field along b": 0.059, "field along c": -0.708, "mean": 1.01}, "equal_relaxation_times": {"field along a": 0.835, "field along b": -3.66, "field along c": 0.158, "mean": -0.888}}, "r²SCAN with spin–orbit coupling": {"equal_mean_free_paths": {"field along a": 4.83, "field along b": -0.396, "field along c": 0.365, "mean": 1.6}, "equal_relaxation_times": {"field along a": 0.502, "field along b": -4.74, "field along c": 0.021, "mean": -1.41}}}, "its_mean_for_equal_paths": {"sign": "All 5 methods with a value have it positive, though they share that assumption.", "range_across_methods_1e-10_m3_C": 0.691, "as_percent_of_their_mean_size": 56.0, "equal_times_give_the_opposite_sign_in": ["r²SCAN", "PBEsol", "LAK", "HSE06", "r²SCAN with spin–orbit coupling"]}, "by_band_in_r²SCAN_for_equal_paths": {"about": "The bands near the Fermi level, upwards in energy, but for those with next to no part. Two that a screw axis sticks together on a face of the zone count as one.", "bands": [{"percent_of_the_conductivity": 54.1, "part_of_the_mean_Hall_coefficient_1e-10_m3_C": 5.83}, {"percent_of_the_conductivity": 45.9, "part_of_the_mean_Hall_coefficient_1e-10_m3_C": -4.34}]}, "magnetoresistance": {"about": "The rise of the resistivity in a field, in % and to no finer than 0.001, for equal paths. It depends only on the field times the path. A mean is over fields and currents along x, y and z. These values have no lab check.", "transverse_mean": {"r²SCAN": {"100 T nm": 0.84, "1000 T nm": 36.0}, "PBEsol": {"100 T nm": 1.1, "1000 T nm": 44.0}, "LAK": {"100 T nm": 0.77, "1000 T nm": 34.0}, "HSE06": {"100 T nm": 0.73, "1000 T nm": 33.0}, "r²SCAN with spin–orbit coupling": {"100 T nm": 0.96, "1000 T nm": 36.0}}, "longitudinal_mean": {"r²SCAN": {"100 T nm": 0.28, "1000 T nm": 6.4}, "PBEsol": {"100 T nm": 0.35, "1000 T nm": 7.6}, "LAK": {"100 T nm": 0.26, "1000 T nm": 6.3}, "HSE06": {"100 T nm": 0.25, "1000 T nm": 5.9}, "r²SCAN with spin–orbit coupling": {"100 T nm": 0.28, "1000 T nm": 6.3}}, "in_r²SCAN_at_100_T_nm": {"field along x": {"current along x": 0.22, "current along y": 0.42, "current along z": 1.6}, "field along y": {"current along x": 0.47, "current along y": 0.2, "current along z": 0.93}, "field along z": {"current along x": 0.93, "current along y": 0.64, "current along z": 0.42}}}, "Fermi_surface": {"r²SCAN": {"rho_lambda_1e-16_ohm_m2": {"along a": 20.3, "along b": 19.5, "along c": 45.8, "mean": 24.5}, "mean_speed_1e5_m_s": 5.27, "ballistic_conductance_1e15_S_m2": {"(001)": 0.193, "(100)": 0.313, "(010)": 0.325, "(110)": 0.361, "(101)": 0.295, "(011)": 0.315, "(111)": 0.349}}, "PBEsol": {"rho_lambda_1e-16_ohm_m2": {"along a": 21.7, "along b": 18.4, "along c": 50.7, "mean": 25.0}, "mean_speed_1e5_m_s": 4.89, "ballistic_conductance_1e15_S_m2": {"(001)": 0.18, "(100)": 0.298, "(010)": 0.336, "(110)": 0.365, "(101)": 0.279, "(011)": 0.325, "(111)": 0.353}}, "LAK": {"rho_lambda_1e-16_ohm_m2": {"along a": 20.4, "along b": 20.4, "along c": 43.7, "mean": 24.8}, "mean_speed_1e5_m_s": 5.37, "ballistic_conductance_1e15_S_m2": {"(001)": 0.197, "(100)": 0.31, "(010)": 0.314, "(110)": 0.352, "(101)": 0.294, "(011)": 0.306, "(111)": 0.341}}, "HSE06": {"rho_lambda_1e-16_ohm_m2": {"along a": 20.3, "along b": 20.9, "along c": 42.5, "mean": 24.9}, "mean_speed_1e5_m_s": 6.18, "ballistic_conductance_1e15_S_m2": {"(001)": 0.199, "(100)": 0.309, "(010)": 0.306, "(110)": 0.347, "(101)": 0.295, "(011)": 0.3, "(111)": 0.338}}, "r²SCAN with spin–orbit coupling": {"rho_lambda_1e-16_ohm_m2": {"along a": 20.4, "along b": 19.5, "along c": 45.8, "mean": 24.6}, "mean_speed_1e5_m_s": 5.27, "ballistic_conductance_1e15_S_m2": {"(001)": 0.193, "(100)": 0.312, "(010)": 0.325, "(110)": 0.36, "(101)": 0.294, "(011)": 0.315, "(111)": 0.349}}}, "at_0_K": {"Hall_coefficient_1e-10_m3_C": {"r²SCAN": {"equal_mean_free_paths": {"field along a": 4.95, "field along b": 0.223, "field along c": -0.68, "mean": 1.5}, "equal_relaxation_times": {"field along a": 0.64, "field along b": -4.84, "field along c": -0.119, "mean": -1.44}}}, "largest_change_of_a_component_with_finer_meshes_and_sheets_in_r²SCAN": {"equal_mean_free_paths": {"1e-10_m3_C": 0.008, "percent_of_the_largest_component": 0.2}, "equal_relaxation_times": {"1e-10_m3_C": 0.032, "percent_of_the_largest_component": 0.7}}}, "copper_calculated_likewise": {"Hall_coefficient_at_295_K_1e-10_m3_C": {"with_the_phonons'_scattering": {"r²SCAN": -0.399, "PBEsol": -0.389, "RPBE": -0.477}, "equal_mean_free_paths": {"r²SCAN": -0.357, "PBEsol": -0.358, "LAK": -0.35, "HSE06": -0.375}, "equal_relaxation_times": {"r²SCAN": -0.452, "PBEsol": -0.453, "LAK": -0.444, "HSE06": -0.472}}, "transverse_magnetoresistance_at_100_T_nm_percent": {"r²SCAN": 0.027, "PBEsol": 0.027, "LAK": 0.027, "HSE06": 0.028}}, "structure_in_r²SCAN": {"conventional_cell": {"lengths_A": [7.0615, 3.5773, 9.9707], "angles_deg": [90.0, 90.0, 90.0]}, "primitive_vectors_A": [[7.0615, 0.0, 0.0], [0.0, 3.5773, 0.0], [0.0, 0.0, 9.9707]], "fractional_sites": [["Y", 0.25, 0.0, 0.0427], ["Y", 0.75, 0.0, 0.9573], ["Y", 0.0099, 0.5, 0.3012], ["Y", 0.4901, 0.5, 0.3012], ["Y", 0.9901, 0.5, 0.6988], ["Y", 0.5099, 0.5, 0.6988], ["Al", 0.25, 0.0, 0.4934], ["Al", 0.75, 0.0, 0.5066], ["C", 0.25, 0.0, 0.2918], ["C", 0.75, 0.0, 0.7082], ["C", 0.0083, 0.5, 0.9343], ["C", 0.4917, 0.5, 0.9343], ["C", 0.9917, 0.5, 0.0657], ["C", 0.5083, 0.5, 0.0657]]}, "notes_on_the_results": {"doubts": ["In HSE06 the program warned of a possible lower state, with a gap or unpaired spins, though true metals can get that warning too. None was searched for.", "The mean Hall coefficient's sign depends on the scattering: r²SCAN's for equal paths is the opposite of that for equal times, and so may be wrong.", "In r²SCAN its bands' parts of the mean Hall coefficient for equal paths nearly cancel, so unequal scattering could change even its sign.", "In r²SCAN its ρλ differs 2.3-fold between directions, so a polycrystal's Hall coefficient can lie far from this mean."]}, "run_times": ["r²SCAN relaxation of the crystal, with a search for lower electronic states, in our DFT code (14 atoms): 138 s on 32 vCPUs (AMD EPYC).", "r²SCAN Fermi sheets at 295 K, with their orbits in a magnetic field, in our DFT code (14 atoms): 94 s on 16 vCPUs (Intel Xeon).", "r²SCAN Fermi sheets at 0 K, with their orbits in a magnetic field, in our DFT code, 2 runs (14 atoms): 18 to 58 s each on 16 vCPUs (AMD EPYC).", "PBEsol Fermi sheets at 295 K, with their orbits in a magnetic field, in our DFT code (14 atoms): 53 s on 16 vCPUs (AMD EPYC).", "LAK Fermi sheets at 295 K, with their orbits in a magnetic field, in our DFT code (14 atoms): 98 s on 16 vCPUs (Intel Xeon).", "HSE06 Fermi sheets at 295 K, with their orbits in a magnetic field, in our DFT code (14 atoms): 193 s on 16 vCPUs (Intel Xeon).", "r²SCAN with spin–orbit coupling Fermi sheets at 295 K, with their orbits in a magnetic field, in our DFT code (14 atoms): 130 s on 16 vCPUs (AMD EPYC)."]}